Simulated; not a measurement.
{"formula": "Ba2MnTeSe2", "space_group": "Pnma", "property": "Bader charges", "method": {"name": "r²SCAN+rVV10, with Bader's analysis of the density", "program": "our DFT code", "known_error": "In our tests on over 100 crystals, our DFT code's and VASP's mean charges of an element differed by 0.01 e in the median, and by about 0.3 e at most, in perchlorates, where our DFT code's match a calculation with all the electrons."}, "notes": ["A Bader charge is not an oxidation state: in a salt it's usually smaller, and in an alloy it also counts how the atoms share the space.", "Our own script averages the atoms' charges, and gives any maximum of the density on a bond between two like atoms of a non-metal or metalloid to those atoms.", "The values leave out spin–orbit coupling.", "The remaining notes are on the crystal's structure and ground state.", "Without a U, the gap in r²SCAN+rVV10 of a compound with moments on an open d shell can be several times too narrow.", "r²SCAN+rVV10 can choose the wrong magnetic order, or give one to a crystal that really has none."], "structure": {"cell": {"a": 9.248, "b": 4.597, "c": 18.074}, "sites": [["Ba", "4c", 0.0826, 0.25, 0.2122], ["Ba", "4c", 0.2274, 0.25, 0.9573], ["Mn", "4c", 0.1354, 0.25, 0.6371], ["Te", "4c", 0.0034, 0.25, 0.4016], ["Se", "4c", 0.1823, 0.25, 0.7734], ["Se", "4c", 0.3768, 0.25, 0.5733]], "relaxed_in": "r²SCAN+rVV10", "starting_structure": "a calculated one from the Materials Project"}, "values": {"mean_charges_e": {"Ba": 1.44, "Mn": 0.97, "Te": -1.19, "Se": -1.33}, "mean_basin_volumes_Å3": {"Ba": 28.2, "Mn": 15.1, "Te": 43.9, "Se": 38.3}}, "ground_state": {"method": "r²SCAN+rVV10", "program": "our DFT code", "energy_above_hull_meV_per_atom": 0, "magnetic_order": "antiferromagnetic"}, "run_times": {"this_property": ["Our DFT code, r²SCAN+rVV10 single point with Bader charges (48 atoms, 24 k-points, spin-polarised): 8.0 min on 16 vCPUs (AMD EPYC)."]}}